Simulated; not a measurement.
{"formula": "KAuF4", "space_group": "I4/mcm", "property": "refractive index and optical absorption", "method": {"name": "r²SCAN by independent particles, moved to HSE06's gap, without excitons, local fields, phonons or spin–orbit coupling", "program": "dft", "known_error": "In our tests on 54 crystals with direct gaps over 1.2 eV, it missed the refractive index measured below the gap by 3% on average, while Abbe numbers were about a quarter too high, and absorption near the edge was often only half the measured."}, "notes": ["If p, d or f levels of Au form a band edge, spin–orbit coupling mixes them, which can brighten a weak or forbidden transition, though not one that parity forbids, and can shrink the spread between polarisations.", "If this gap lies between the filled and the empty d levels of Au, excitations within that shell can absorb light far below it.", "The onsets share the error of HSE06's gap. In our one test on a compound with trivalent Cu, Ag or Au, the mixed-valent AgO, HSE06's gap was a few tenths of an eV narrower than the measured one, though it often overstates other metals' gaps between d levels.", "Coordinates of k are in the reciprocal axes of the conventional cell.", "The remaining notes are on the crystal's structure and ground state.", "In our tests on compounds of Rh, Ir, Pd, Pt or Au with oxygen or a halogen, the gap in r²SCAN was typically 30 to 50% narrower than HSE06's, which may itself be too wide.", "With spin–orbit coupling a gap in r²SCAN is usually too narrow, so it needn't be nearer the real one than the gap without."], "caution": "Some of these results are doubtful; see the notes after them.", "values": {"refractive_index_at_long_wavelengths": 1.57, "electronic_permittivity": 2.46, "refractive_index_at_589_nm": 1.58, "refractive_index_at_589_nm_by_polarisation": {"across c": 1.55, "along c": 1.64}, "birefringence_at_long_wavelengths": 0.085, "birefringence_at_589_nm": 0.092, "abbe_number": 47, "onset_of_direct_absorption_at_1_per_μm_eV": 5.57, "onset_above_band_gap_eV": 0.96, "onset_of_direct_absorption_at_10_per_μm_eV": 6.73, "direct_absorption_at_589_nm_per_μm": 0, "efficiency_of_an_ideal_solar_cell_0.5_μm_thick_by_direct_absorption_percent": 0.0}, "structure": {"cell": {"a": 5.983, "c": 11.408}, "sites": [["K", "4a", 0, 0, 0.25], ["Au", "4d", 0, 0.5, 0], ["F", "16l", 0.1631, 0.6631, 0.1187]], "relaxed_in": "r²SCAN", "starting_structure": "a measured one from the Crystallography Open Database"}, "ground_state": {"method": "r²SCAN", "program": "dft", "energy_above_hull_meV_per_atom": 0, "magnetic_order": "none"}, "notes_on_the_results": {"notes": ["Every transition is moved up by 1.68 eV, which makes the least direct gap 4.61 eV, as in HSE06. That is also its band gap, to within 0.02 eV.", "The transition across r²SCAN's least direct gap, at the zone-boundary point k = (0.5, 0.5, 0), is forbidden or nearly so: its Kane energy 2|p|²/m is under 0.01 eV. No transition at that point up to 3.0 eV higher has a mean Kane energy of 1 eV.", "Direct absorption that is under 1 per μm, but can still matter in a thick piece, begins at the least direct gap of 4.61 eV.", "Some polarisation reaches 1 per μm at 4.99 eV, but from 5.21 to 5.53 eV none does, and only at 6.32 eV do they all. By axis, it is first reached at 6.32 eV across c and 4.99 eV along c. In between, the strongest absorption falls back to 0.00 per μm, at 5.45 eV.", "Up to 12 eV, the mean ε₂, smoothed, has peaks of 1.6 at 6.9 eV, 11 at 8.0 eV and 0.42 at 8.7 eV.", "Spin–orbit coupling, which is left out, narrows the least direct gap by 0.08 eV, and may move the onsets by as much.", "A weaker band lies below the main absorption, and the onset at 1 per μm may be either's.", "In hindsight, the test on AgO probably shows no error of HSE06's."]}, "run_times": {"this_property": ["HSE06 single point with band energies (12 atoms, 75 k-points, bands at 5 k-points): 25 s on 16 vCPUs (AMD EPYC).", "r²SCAN single point with independent-particle optics, 2 runs (12 atoms, 75 k-points): 9 s (1 k-point for the optics, 21 empty bands) and 1.7 min (42 empty bands) on 4 vCPUs (AMD EPYC).", "Together these used 14 vCPU-minutes."]}}